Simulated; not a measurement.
{"step": "BH3* → BH2* + H*", "covered_by": "acac*, 3 in the cell, or 1.8 a nm²", "abbreviations": {"acac": "acetylacetonate, C5H7O2"}, "face": "Ru(10-15)", "about": "Part of a network of reactions for the thermal atomic layer deposition of Ru on itself. The slab was cut from the crystal at rev-vdW-DF2's lattice (a = 2.711, c = 4.276 Å), and is 7.2 Å thick, with its lowest 50% of atoms held. It has narrow (0001) terraces, between steps of both close-packed sorts. In rev-vdW-DF2's tests of this slab with Cl, CO and an adatom, a finer k-mesh than the energies' moved an energy of adsorption by up to 0.01 eV (0.6%), a wider cell (where the site was the same) by 0.01 eV (0.6%), and more held layers by 0.13 eV (7.0%), where the percentages are of those energies' mean size.", "method": "Plane-wave PAW DFT in our DFT code. rev-vdW-DF2 made the structures and vibrations, from starts that learned potentials proposed, and r²SCAN+rVV10, optB88-vdW and RPBE are single points on those structures. optB88-vdW is close kin to rev-vdW-DF2, so their agreement shows little. RPBE has no dispersion, so it binds large fragments too weakly, to the slab and to each other. A star marks what is adsorbed. Energies are electronic, with no zero-point energy unless they say so. PET-MAD ran with D3 dispersion. The slab is Ru100, with its lowest 50 atoms held, in a cell of 1.69 nm² by 25 Å, with a dipole correction. Its k-mesh is 2×2 shifted for structures and 2×2 shifted for energies, which are extrapolated from a Gaussian smearing of 0.2 eV. Each energy had a search for lower electronic states. rev-vdW-DF2's also tested for a magnet, and the other methods have spin only where it found one. In a bond or a structure the slab's atoms are marked (s) and the layer's (l), and z is from the slab's highest atom under the layer alone. Atoms count as bonded within 1.22 times the sum of their covalent radii plus 0.1 Å, and hollows of different stacking aren't told apart. Wavenumbers are with the slab held still, so by the reduced mass the stretch of a bond to one of its atoms is too low, by up to about half where that atom is much the lighter. The layer is held still too, so the stretch of a heavy atom's bond to one of its light atoms can be several times too low. The layer's copies are spectators, and whatever the equation names is added to them. Every structure has that same count, which stay whole on the slab but are arranged anew, and its energy is taken against the layer alone, as its own search arranged it, which needn't be the lowest way. What is added can squeeze the spectators into the rest of a small cell, which can cost more than on a wide face at this coverage. Only a metal atom that is added, bare or in a complex, may bond to spectators, and not if one of its ligands is their like. Any other bond to one counts as another species, and so as another step. Whether such a layer would form, or last at a process's temperature, isn't tested here. Each reactant and product is at its lowest found, in a cell of its own with the whole layer.", "the_layer_alone_in_rev-vdW-DF2": {"copies_by_their_bonds": {"C to 1 Ru (×2); O to 1 Ru; O to 2 Ru": 1, "O to 2 Ru (×2)": 1, "C to 1 Ru (×2); O to 1 Ru (×2)": 1}}, "search": "The learned potential PET-MAD began 18 scans and 40 guesses with the bonds half made, tried tops in 64 further arrangements of the spectators, and refined the lowest. DFT tried 3 of its lowest paths, and a lower one may exist. Moves between sites, of the spectators too, are taken to be faster than the step.", "known_errors": ["Against 15 barriers of small molecules on Ru, Rh, Ir and NiAl, derived from measurements (three are those of functionals that match molecular beams, one of them RPBE), the mean absolute error was 0.41 eV (46% of the mean size) in rev-vdW-DF2, 0.50 (55%) in r²SCAN+rVV10, 0.35 (39%) in optB88-vdW and 0.16 (18%) in RPBE. On average rev-vdW-DF2 put the 7 from the gas 0.56 eV (77%) too low, the 5 splittings on the surface 0.29 eV (31%) too low and the 3 recombinations 0.28 eV (22%) too high. In rev-vdW-DF2, 29 differences between them of over 0.2 eV (0.87 on average) were 58% off, and 86% had the right sign. So rev-vdW-DF2 missed our pass mark (0.2 eV and 25%, with differences under 50% off and 85% right in sign). RPBE met it. Trends between faces are barely tested. No measured case had a halogen, a precursor or a large ligand, or was on Mo or a silicide.", "That check is of clean faces. Among spectators only two values were checked, water's binding among O on Ru and CO's barrier to burning among O on Rh (with 0.44 of a layer, against the measured 0.5), and the mean absolute error was 0.18 eV (20% of the mean size) in rev-vdW-DF2, 0.33 (37%) in r²SCAN+rVV10, 0.18 (21%) in optB88-vdW and 0.27 (30%) in RPBE. These are too few for a pass.", "A lower arrangement may exist. A fragment that is no step's reactant has seldom had such a start.", "Of 161 random states and tops on covered faces, a search twice as long from another seed found one lower by over 0.1 eV for 29 (18%), by 1.12 eV at most, and only a higher one for 25. It found one for 1 of the 2 that had none.", "In 14 random cases with no spin in the narrower cells, VASP's r²SCAN+rVV10 gave the saddles' heights over their two ends within 0.008 eV of this program's on average (1.0% of their mean size), and 0.04 eV at worst."], "outcome": "The top is a saddle that was converged on DFT's forces, with a negative curvature along its mode. DFT relaxations from its two sides gave the structures before and after it. Those could stop at 0.05 eV/Å, so either may be a shelf and no true minimum.", "top_above_the_reactants_eV": {"covered": {"rev-vdW-DF2": 0.39, "r²SCAN+rVV10": 0.39, "optB88-vdW": 0.47, "RPBE": 0.49, "range": "0.10 eV, 23% of their mean size (0.08 eV without RPBE)"}, "clean": {"rev-vdW-DF2": 0.05, "r²SCAN+rVV10": 0.04, "optB88-vdW": 0.06, "RPBE": 0.06}}, "top_above_the_free_molecule_eV": {"covered": {"rev-vdW-DF2": -2.55, "r²SCAN+rVV10": -2.82, "optB88-vdW": -2.27, "RPBE": -1.84, "range": "0.98 eV, 41% of their mean size (0.55 eV without RPBE)", "signs": "agree"}, "clean": {"rev-vdW-DF2": -2.86, "r²SCAN+rVV10": -3.16, "optB88-vdW": -2.57, "RPBE": -2.2}}, "top_above_the_products_eV": {"covered": {"rev-vdW-DF2": 1.12, "r²SCAN+rVV10": 1.25, "optB88-vdW": 0.98, "RPBE": 0.91, "range": "0.34 eV, 32% of their mean size (0.27 eV without RPBE)"}, "clean": {"rev-vdW-DF2": 0.49, "r²SCAN+rVV10": 0.53, "optB88-vdW": 0.49, "RPBE": 0.52}}, "reaction_energy_eV": {"covered": {"rev-vdW-DF2": -0.73, "r²SCAN+rVV10": -0.86, "optB88-vdW": -0.51, "RPBE": -0.42, "range": "0.44 eV, 70% of their mean size (0.35 eV without RPBE)", "signs": "agree"}, "clean": {"rev-vdW-DF2": -0.44, "r²SCAN+rVV10": -0.49, "optB88-vdW": -0.43, "RPBE": -0.46}}, "rise_of_the_top_from_the_clean_face_eV": {"rev-vdW-DF2": 0.32, "r²SCAN+rVV10": 0.34, "optB88-vdW": 0.3, "RPBE": 0.37, "range": "0.07 eV, 21% of their mean size (0.04 eV without RPBE)", "signs": "agree"}, "rates": {"about": "By transition-state theory, at kT/h over the highest in free energy of the top and the two sides, with no tunnelling, diffusion or count of equivalent paths. Where two fragments meet, a constant is per site, and is to be multiplied by both coverages. The adsorbate's atoms vibrate harmonically on a rigid slab, with imaginary modes and those under 50 cm⁻¹ raised to that, which understates the entropy of what is loosely bound. They leave out the layer's own vibrations and the entropy of its arrangements.", "°C": [200, 300, 400], "forward": {"rev-vdW-DF2_zero_point_change_to_the_top_eV": -0.1, "rev-vdW-DF2_prefactor_over_the_top_at_300_°C_per_s": "1.1e+13", "log10_rate_constant_per_s": {"rev-vdW-DF2": [9.9, 10.5, 10.9], "r²SCAN+rVV10": [9.9, 10.5, 10.9], "optB88-vdW": [9.0, 9.8, 10.3], "RPBE": [8.8, 9.6, 10.2], "range": [1.1, 0.9, 0.7], "range_without_RPBE": [0.9, 0.7, 0.6]}}, "backward": {"rev-vdW-DF2_zero_point_change_to_the_top_eV": -0.03, "rev-vdW-DF2_prefactor_over_the_top_at_300_°C_per_s": "8.8e+12", "log10_rate_constant_per_s": {"rev-vdW-DF2": [1.3, 3.4, 4.8], "r²SCAN+rVV10": [-0.1, 2.2, 3.8], "optB88-vdW": [2.8, 4.6, 5.9], "RPBE": [3.6, 5.2, 6.4], "range": [3.7, 3.0, 2.6], "range_without_RPBE": [2.9, 2.4, 2.1]}}, "from_the_gas": {"about": "Of an ideal gas that is trapped at every collision, and then either leaves or takes this step, on 15 sites a nm². It assumes a free way to where the path begins, which may be a ready hole in the layer, so the real chance may be orders of magnitude lower.", "collisions_per_site_and_s_at_10_Pa": [22000.0, 20000.0, 18000.0], "log10_chance_per_collision_if_the_way_in_is_free": {"rev-vdW-DF2": [0.0, 0.0, 0.0], "r²SCAN+rVV10": [0.0, 0.0, 0.0], "optB88-vdW": [0.0, 0.0, 0.0], "RPBE": [0.0, 0.0, 0.0], "range": [0.0, 0.0, 0.0], "range_without_RPBE": [0.0, 0.0, 0.0]}}}, "in_rev-vdW-DF2": {"apart": {"BH3*": "B to 3 Ru; H to 1 Ru (×3)", "BH2*": "B to 4 Ru; H to 1 Ru (×2)", "H*": "H to 3 Ru"}, "along_the_path": {"before": {"eV_against_the_top_on_the_structures_mesh": -0.03, "parting_B1–H2_Å": 1.47, "bonded": "B to 3 Ru; H to 2 Ru; H to 1 Ru (×2)"}, "top": {"eV_against_the_top_on_the_structures_mesh": 0.0, "parting_B1–H2_Å": 1.9, "bonded": "B to 4 Ru; H to 2 Ru; H to 1 Ru (×2)"}, "after": {"eV_against_the_top_on_the_structures_mesh": -0.32, "parting_B1–H2_Å": 2.88, "bonded": "B to 5 Ru; H to 3 Ru; H to 1 Ru; H to 2 Ru"}}, "at_the_top": {"bonds_to_the_slab_Å": {"B1–Ru(s)": [2.1, 2.22, 2.23, 2.65], "H2–Ru(s)": [1.73, 1.87], "H3–Ru(s)": [1.84], "H4–Ru(s)": [1.97]}, "own_bonds_Å": {"B1–H3": 1.33, "B1–H4": 1.29}, "bader_charge_e": -0.38, "bader_charges_e": {"B1": 0.71, "H2": -0.18, "H3": -0.42, "H4": -0.49}, "work_function_eV": {"the_layer_alone": 4.04, "with_it": 3.96}, "wavenumbers_cm-1": "255i 274 335 484 561 652 680 911 1214 1509 1710 1899", "to_the_nearest_spectators_Å": ["H4–H(l) 2.13", "H2–C(l) 2.54", "H3–H(l) 2.63"], "structure_Å": "B1 0.00 0.00 -0.01; H2 1.41 -1.27 0.04; H3 -0.88 -0.65 0.75; H4 0.63 0.72 0.85; Ru(s) -0.48 1.21 -1.65; Ru(s) 0.86 -1.28 -1.60; Ru(s) -1.77 -1.11 -0.79; Ru(s) 1.48 2.19 -0.16; Ru(s) 2.90 -0.15 -0.12; H(l) -0.07 0.99 2.84; C(l) 2.65 -1.99 2.13; H(l) -2.65 -0.85 2.70"}}, "notes": ["Some of the clean face's values are from a cell of another width."], "doubts": ["The barrier to getting through the layer from the gas has no estimate here, and may be what limits this step."], "run_times": ["a search for a fragment's layers with the learned potential PET-MAD (240 atoms): 7,437 s on 16 vCPUs (AMD EPYC).", "anneals by molecular dynamics, and relaxations with a learned potential, and not DFT (142 atoms): 126 s on one shared H100.", "relaxations with a learned potential, and not DFT (142 atoms): 3 s on one shared H100.", "rev-vdW-DF2 relaxation of a slab in our DFT code, 4 runs (142 atoms): 330 to 714 s each on 16 vCPUs (AMD EPYC).", "rev-vdW-DF2 single point on a slab in our DFT code, with a search for lower electronic states, 4 runs (142 to 146 atoms): 78 to 1,215 s each on 16 vCPUs (AMD EPYC, Intel Xeon).", "a search for a fragment's poses with the learned potential PET-MAD (104 atoms): 174 s on 16 vCPUs (Intel Xeon).", "a search for a step's saddles with the learned potential PET-MAD, 2 runs (104 to 146 atoms): 858 to 1,784 s each on 16 vCPUs (AMD EPYC, Intel Xeon).", "a search for a fragment's poses among spectators with the learned potential PET-MAD (146 atoms): 1,078 s on 16 vCPUs (Intel Xeon).", "rev-vdW-DF2 search for a saddle and its ends in our DFT code, with the learned potential PET-MAD choosing the steps (146 atoms): 1,962 s on 16 vCPUs (AMD EPYC).", "r²SCAN+rVV10 single point on a slab in our DFT code, with a search for lower electronic states, 2 runs (142 to 146 atoms): 381 to 1,121 s each on 16 vCPUs (AMD EPYC, Intel Xeon).", "optB88-vdW single point on a slab in our DFT code, with a search for lower electronic states, 2 runs (142 to 146 atoms): 168 to 242 s each on 16 vCPUs (Intel Xeon).", "RPBE single point on a slab in our DFT code, with a search for lower electronic states, 2 runs (142 to 146 atoms): 64 to 156 s each on 16 vCPUs (AMD EPYC, Intel Xeon).", "rev-vdW-DF2 force constants of an adsorbate by finite differences in our DFT code (146 atoms): 830 s on 16 vCPUs (AMD EPYC)."]}